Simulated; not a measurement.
{"formula": "Li4CoMn3O8", "space_group": "C2/m", "property": "magnetic ground state among collinear orders", "method": {"name": "r²SCAN+U (U = 2.3 eV on Co and 1.7 eV on Mn)", "program": "dft", "known_error": "On oxides and halides with a U in our tests, it told rightly whether a magnet has a net moment or is an antiferromagnet in 158 of 184, missed measured ordered moments by 0.3 μB on average, and gave an order to 10 of 11 that really have none. Its competing phases and elements may have used any of our builds. Put on one zero, their energies agreed within 0.13 meV per atom in nine of ten, but about one magnetic run in fifty ended in another state."}, "notes": ["The moments are spins alone, and a site's is that within a sphere whose radius is about 0.4 of its atom's shortest bond.", "A label such as Mn1 counts that element's sites, in the structure's order.", "In our tests on oxides, the gap in r²SCAN with a U missed measured ones by 0.5 eV on average, and was about as often too wide as too narrow."], "caution": "Some of these results are doubtful; see the notes after them.", "values": {"magnetic_order": "ferrimagnetic", "kind_of_order_is_decided_in_this_method": false, "net_moment_μB_per_formula_unit": 8.0, "magnetisation_T": 0.65, "site_moments_μB": {"Co": -2.55, "Mn1": 2.7, "Mn2": 3.36, "O1": -0.07, "O2": 0.14, "O3": -0.06}, "list_of_orders": [{"order": "the ground state's order (spins opposed in all of the Co–Mn2 pairs at 2.94 Å, all of the Co–Mn1 pairs at 2.99 Å and all at 4.99 Å)", "energy_meV_per_magnetic_atom": -7.5}, {"order": "spins opposed in all of the Co–Mn2 pairs at 2.94 Å, all of the Co–Mn1 pairs at 2.99 Å and none at 4.99 Å", "energy_meV_per_magnetic_atom": -6.7}, {"order": "parallel spins", "energy_meV_per_magnetic_atom": 0}]}, "structure": {"cell": {"a": 9.964, "b": 5.985, "c": 5.939, "beta": 125.7}, "sites": [["Li", "2a", 0, 0, 0], ["Li", "2b", 0, 0.5, 0], ["Li", "4f", 0.25, 0.25, 0.5], ["Co", "2c", 0, 0, 0.5], ["Mn", "2d", 0, 0.5, 0.5], ["Mn", "4e", 0.25, 0.25, 0], ["O", "4i", 0.2498, 0, 0.7915], ["O", "4i", 0.2631, 0, 0.2839], ["O", "8j", 0.0104, 0.2699, 0.7395]], "relaxed_in": "r²SCAN+U (U = 2.3 eV on Co and 1.7 eV on Mn)", "starting_structure": "a calculated one from the Materials Project"}, "ground_state": {"method": "r²SCAN+U", "program": "dft", "energy_above_hull_meV_per_atom": 40}, "notes_on_the_results": {"notes": ["By their coarse meshes of k-points, the list's energies can be several meV off.", "The magnetic order is undecided, since the lowest states are too close to rank with confidence. One of them has opposed spins and no net moment, and the values are for another. Spins are opposed in all of the Co–Mn2 pairs at 2.94 Å and in none of the Mn1–Mn2 pairs at 2.94 Å.", "This is the lowest state found from 18 collinear starts. The list's distances and energies, per Co or Mn atom, are from rougher runs with fewer k-points, on the structure relaxed from parallel spins. With the two compared states relaxed and with the full k-points, this state lies 7.9 meV per Co or Mn atom below parallel spins. The gap depends on the order: in r²SCAN+U and on the same k-points, another state, with opposed spins and no net moment, has a gap that is 0.29 eV wider. The list leaves out further states, from +1.4 up.", "The electrons with a U may settle in several states, and this is the lowest that a search found in this cell."]}}